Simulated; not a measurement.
{"formula": "Ca3Ge(SO4)2(OH)6·3H2O", "space_group": "P6_3/mmc", "property": "orbital make-up of the electronic states", "method": {"name": "r²SCAN, with Löwdin's projections of the states", "program": "our DFT code", "known_error": "In our tests on 61 crystals, our DFT code and VASP agreed within 0.05 eV on a centre and 1 point on a share nine times in ten, but another choice of orbitals often changes a share by 10 to 60% of itself, and typically moves a centre by 0.1 eV, or by 0.3 for an early metal's d and 0.7 for a metal's p."}, "notes": ["Our DFT code projects the states on free atoms' orbitals, made orthogonal by Löwdin's method, and our own script averages over energy, so counts and shares are approximate.", "A shell's centre is the mean energy of the middle 80% of its filled states, over all its element's atoms, and its marks are the means around their 10% and 90% points. Its count includes its share of the bonds, so a formally empty shell has one too.", "What a shell has below the lowest energy that is counted, as in the 2s bands of N, O and F, is left out, so its count can be short.", "Energies are from the valence-band top, and states are counted down to −12 eV, or −17 for Ge 4s. A shell may have gaps between its marks, so its centre is a mean and needn't be a level. Weight in a distant band can pull a mark far out, and the centre too.", "The shares of the highest filled and the lowest empty state are means over any states that are degenerate with them. Those within 0.3 eV can differ, since a flatter band nearby can outweigh that state.", "The empty d shell of Ca is projected on for the shares, and not for the counts.", "The d shell of Ca is wide enough to take in part of the neighbours' states, so its weight in the filled states can be too high.", "The remaining notes are on the crystal's structure and ground state.", "The gap in r²SCAN is typically 20 to 30% too narrow, by our tests."], "caution": "Some of these results are doubtful; see the notes after them.", "structure": {"cell": {"a": 8.486, "c": 10.824}, "sites": [["Ca", "6h", 0.1517, 0.3034, 0.25], ["Ge", "2a", 0, 0, 0], ["H", "12k", 0.156, 0.312, 0.5598], ["H", "12k", 0.4492, 0.8984, 0.6809], ["S", "4f", "1/3", "2/3", 0.0254], ["O", "4f", "1/3", "2/3", 0.6118], ["O", "6h", 0.508, 0.016, 0.25], ["O", "12k", 0.101, 0.202, 0.6099], ["O", "12k", 0.2382, 0.4764, 0.0685]], "relaxed_in": "r²SCAN", "starting_structure": "a measured one from the Crystallography Open Database"}, "values": {"filled_shells": {"Ge 4s": {"electrons_per_atom": 0.6, "centre_eV": -7.56, "lower_mark_eV": -8.1, "upper_mark_eV": -4.7}, "Ge 4p": {"electrons_per_atom": 1.0, "centre_eV": -4.43, "lower_mark_eV": -6.8, "upper_mark_eV": -3.0}, "H 1s": {"electrons_per_atom": 0.3, "centre_eV": -6.02, "lower_mark_eV": -7.5, "upper_mark_eV": -4.1}, "S 3p": {"electrons_per_atom": 1.2, "centre_eV": -5.9, "lower_mark_eV": -6.6, "upper_mark_eV": -3.5}, "O 2p": {"electrons_per_atom": 5.0, "centre_eV": -2.77, "lower_mark_eV": -6.6, "upper_mark_eV": -0.4}}, "shares_within_0.3_eV_of_the_valence_band_top_percent": {"O 2p": 98, "Ca 3d": 1, "the rest": 1}, "shares_within_0.3_eV_of_the_conduction_band_bottom_percent": {"H 1s": 16, "Ge 4s": 13, "O 2p": 8, "Ca 3d": 7, "the rest": 55}, "shares_of_the_highest_filled_state_percent": {"O 2p": 99, "the rest": 1}, "shares_of_the_lowest_empty_state_percent": {"H 1s": 16, "Ge 4s": 12, "O 2p": 6, "Ca 3d": 6, "the rest": 59}}, "ground_state": {"method": "r²SCAN", "program": "our DFT code", "energy_above_hull_meV_per_atom": 0, "magnetic_order": "none"}, "notes_on_the_results": {"notes": ["The rest of the states lies in shells that aren't named, such as most elements' outer s, or in no orbital, as between the atoms. At the conduction-band bottom it is so large that the named shells are a poor description. Most metals' empty p shells aren't projected on, so their neighbours' counts and shares take in part of that weight."]}, "run_times": {"this_property": ["Our DFT code, r²SCAN single point with density of states, 2 runs (70 atoms, 48 k-points, 320-point k-mesh for the density of states): 48 to 64 s each on 16 vCPUs (AMD EPYC).", "Of these, the runs added for the analysis of the shells (methods run: r²SCAN) used 13 vCPU-minutes.", "Of these, the runs added for the analysis of the band edges (methods run: r²SCAN) used 17 vCPU-minutes.", "A calculation may also rest on runs that weren't added for it."]}}